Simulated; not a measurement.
{"formula": "V4Ru5Cu", "space_group": "P4/mmm", "property": "electric field gradients and quadrupole couplings", "method": {"name": "r²SCAN", "program": "dft", "known_error": "In our tests on 74 crystals, none a known magnet or with a U, 83 quadrupole couplings lay typically 10% from the measured ones, but small ones can be far off, and in four salts with nearly degenerate d orbitals Fe's Mössbauer splittings were mostly 1.6 to 3 times too large."}, "notes": ["The gradients are for atoms at rest. Vzz is the tensor's principal value of largest size. A coupling is the size of eQVzz/h, for the isotope's tabulated quadrupole moment Q (Stone, IAEA, INDC(NDS)-0833, 2021). A site's number counts its element's sites in the structure's order.", "The gradients are those of the magnetic state, whose order, uneven filling of the orbitals or slight distortion can give a site a gradient or an asymmetry that the structure's symmetry forbids. Where it makes a site's atoms differ, the largest is given. An NQR line leaves out the hyperfine field of that order, which would split it.", "The remaining notes are on the crystal's structure and ground state.", "r²SCAN can give a metal moments that are too large, or that the real one lacks, and can choose the wrong order."], "caution": "The crystal's structure or ground state is in some doubt; see the notes after the results.", "values": {"sites": {"V1": {"Vzz_1e21_V_per_m2": 0.09, "asymmetry": 0.0, "isotope": "51V", "quadrupole_coupling_size_MHz": 0.112, "highest_NQR_line_MHz": 0.024}, "V2": {"Vzz_1e21_V_per_m2": 1.73, "asymmetry": 0.0, "isotope": "51V", "quadrupole_coupling_size_MHz": 2.18, "highest_NQR_line_MHz": 0.467}, "Ru1": {"Vzz_1e21_V_per_m2": -1.08, "asymmetry": 0.0, "isotope": "101Ru", "quadrupole_coupling_size_MHz": 12.0, "highest_NQR_line_MHz": 3.61}, "Ru2": {"Vzz_1e21_V_per_m2": -2.27, "asymmetry": 0.0, "isotope": "101Ru", "quadrupole_coupling_size_MHz": 25.3, "highest_NQR_line_MHz": 7.58}, "Ru3": {"Vzz_1e21_V_per_m2": -5.26, "asymmetry": 0.0, "isotope": "101Ru", "quadrupole_coupling_size_MHz": 58.5, "highest_NQR_line_MHz": 17.5}, "Cu": {"Vzz_1e21_V_per_m2": 1.71, "asymmetry": 0.0, "Vzz_axis": "along c (towards a neighbouring V)", "isotope": "63Cu", "quadrupole_coupling_size_MHz": 9.09, "highest_NQR_line_MHz": 4.54}}}, "structure": {"cell": {"a": 3.002, "c": 14.683}, "sites": [["V", "2g", 0, 0, 0.1032], ["V", "2g", 0, 0, 0.312], ["Ru", "1c", 0.5, 0.5, 0], ["Ru", "2h", 0.5, 0.5, 0.2018], ["Ru", "2h", 0.5, 0.5, 0.3975], ["Cu", "1b", 0, 0, 0.5]], "relaxed_in": "r²SCAN", "starting_structure": "a calculated one from the Open Quantum Materials Database"}, "ground_state": {"method": "r²SCAN", "program": "dft", "energy_above_hull_meV_per_atom": 33, "magnetic_order": "ferromagnetic", "kind_of_order_is_decided_in_this_method": false}, "notes_on_the_results": {"notes": ["By Löwdin's projections, Cu's d orbitals hold 9.68 electrons, and dxy + dx²−y² − (dxz + dyz)/2 − dz² is +0.05, with z along the axis of Vzz. These counts move charge from anions to cations, so they compare only between sites with like neighbours, and to about 0.03 electron. A positive imbalance makes Vzz more positive, but uneven p orbitals, which aren't counted, often outweigh it.", "At V1, V2, Ru1, Ru2 and Ru3, a coarser mesh of k-points may change the gradient by up to a quarter, or by 0.04 × 10²¹ V/m² where it is small.", "The remaining notes are on the crystal's structure and ground state.", "The magnetic order is undecided, since the lowest states are too close to rank with confidence."]}, "run_times": {"this_property": ["r²SCAN single point with electric field gradients, 2 runs (10 atoms, spin-polarised): 60 s (1,350 k-points) and 85 s (2,888 k-points) on 16 vCPUs (AMD EPYC).", "r²SCAN single point (10 atoms, 676 k-points, spin-polarised): 1.8 min on 4 vCPUs (AMD EPYC).", "Together these used 46 vCPU-minutes."]}}